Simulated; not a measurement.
{"formula": "MgMnScS4", "space_group": "C2/c", "property": "refractive index and optical absorption", "method": {"name": "r²SCAN by independent particles, moved to HSE06's gap, without excitons, local fields, phonons or spin–orbit coupling", "program": "dft", "known_error": "We have no test on magnets, and in our tests on 54 other crystals with direct gaps over 1.2 eV, it missed the refractive index measured below the gap by 3% on average."}, "notes": ["HSE06 can hold up moments and open a false gap in a compound that is really a metal, as many with one d electron or a mixed valence are.", "The onsets share the error of HSE06's gap. In our tests on 44 magnetic insulators of 3d metals, HSE06 missed the measured gap, mostly an edge of absorption, by 0.7 eV on average, and was usually too wide.", "Coordinates of k are in the reciprocal axes of the conventional cell.", "The remaining notes are on the crystal's structure and ground state.", "r²SCAN can choose the wrong magnetic order, or give one to a crystal that really has none."], "caution": "Some of these results are doubtful; see the notes after them.", "values": {"refractive_index_at_long_wavelengths": 2.76, "electronic_permittivity": 7.59, "refractive_index_at_589_nm": 2.45, "refractive_index_at_589_nm_by_polarisation": {"at 59° from c": 2.0, "at 16° from a": 2.6, "along b": 2.69}, "birefringence_at_long_wavelengths": 0.195, "birefringence_at_589_nm": 0.69, "abbe_number": null, "onset_of_direct_absorption_at_1_per_μm_eV": 1.32, "onset_above_band_gap_eV": 0.09, "onset_of_direct_absorption_at_10_per_μm_eV": 1.52, "direct_absorption_at_589_nm_per_μm": 3.5, "efficiency_of_an_ideal_solar_cell_0.5_μm_thick_by_direct_absorption_percent": 30.2}, "structure": {"cell": {"a": 10.226, "b": 10.247, "c": 7.491, "beta": 132.66}, "sites": [["Mg", "4e", 0, 0.3814, 0.25], ["Mn", "4c", 0.25, 0.25, 0], ["Sc", "4a", 0, 0, 0], ["S", "8f", 0.0131, 0.2482, 0.9916], ["S", "8f", 0.2349, 0.0164, 0.9706]], "relaxed_in": "r²SCAN", "starting_structure": "a calculated one from the Materials Project"}, "ground_state": {"method": "r²SCAN", "program": "dft", "energy_above_hull_meV_per_atom": 48, "magnetic_order": "antiferromagnetic"}, "notes_on_the_results": {"notes": ["Every transition is moved up by 0.72 eV, which makes the least direct gap 1.32 eV, as in HSE06. The band gap in HSE06 is 1.23 eV, and without phonons nothing is absorbed between the two.", "The transition across r²SCAN's least direct gap, at a point near k = (0.95, 0.04, −0.24), is weak: its Kane energy 2|p|²/m is 0.60 eV, as a mean over polarisations. No transition at that point up to 3.0 eV higher has a mean Kane energy of 1 eV.", "Some polarisation reaches 1 per μm at 1.32 eV, and at 1.47 eV all of them do, a spread of 0.15 eV. The first polarisation lies nearly perpendicular to the ab plane and the last at 11° from a, 87° apart.", "Up to 8 eV, the mean ε₂, smoothed, has peaks of 6.2 at 1.7 eV, 3.3 at 2.4 eV, 6.0 at 4.0 eV and 7.6 at 6.4 eV.", "Light of 589 nm lies above the direct gap, so the index there is the real part of a complex one, which we haven't tested and which can change fast with the wavelength. The mean index rises by 0.1680 from 656 to 486 nm, for an Abbe number of 8.7, which doesn't count, since the crystal absorbs at or near those wavelengths.", "Sunlight (AM1.5G) offers 38.6 mA/cm² above the band gap of 1.23 eV, of which a film 500 nm thick on a mirror, with no reflection at its front, absorbs 35.2 by direct transitions. With only the radiative loss of a perfect absorber with that gap, a film's efficiency would be 30.2%. That is as uncertain as the absorption near the edge.", "The shift exceeds the gap that it corrects, so the strength of the absorption near the edge is uncertain. Where that absorption is strong, the index is uncertain too, even at long wavelengths. In a magnet one shift for all transitions is crude, and those within an ion's own shell, which colour many such crystals, are missing.", "The remaining notes are on the crystal's structure and ground state.", "The crystal's relaxation began in space group Imma with 14 atoms in the primitive cell, and didn't keep that symmetry.", "Against the structure on which the magnetic orders were first compared, the lowest one's relaxation strains the crystal by up to 4.0% and shifts atoms by up to 0.11 Å.", "Without a U, the gap in r²SCAN of a compound with moments on an open d shell can be several times too narrow."]}, "run_times": {"this_property": ["HSE06 single point with band energies (14 atoms, 3×3×3 k-mesh, bands at 8 k-points, spin-polarised): 92 s on 16 vCPUs (AMD EPYC).", "r²SCAN single point with independent-particle optics, 2 runs (14 atoms, 5×5×5 k-mesh, spin-polarised): 85 s (1 k-point for the optics, 41 empty bands) and 14 min (76 empty bands) on 16 vCPUs (AMD EPYC).", "Together these used 4.6 vCPU-hours."]}}